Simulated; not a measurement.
{"formula": "BaLaIr", "space_group": "P-3m1", "property": "optical response and colour of a metal", "method": {"name": "r²SCAN+rVV10", "program": "dft", "known_error": "In our tests on 21 metals, its reflectance near 633 nm missed the measured one by 4 percentage points in the median, but by 19 to 28 in copper, TiN and AuAl₂, and in an earlier test by 38 in VN."}, "notes": ["The spectrum is that of independent particles, without local fields or spin–orbit coupling. The free electrons' damping isn't calculated, but taken as 0.1 eV. The transitions between bands are smeared by 0.1 eV, and their lifetimes, which would smooth peaks and dips, are left out.", "A reflectance is a flat surface's at normal incidence, and the colour is that of its mirror reflection in daylight. They and ε are means over polarisations. The film is free-standing and has that mean ε, and the sunlight is AM1.5G. The sphere is far smaller than the wavelength, and a value for a range is a mean over photon energy. The dip is the lowest clear local minimum from 390 to 750 nm, and its place is only rough.", "Local fields would change ε most for light polarised perpendicular to its layers. r²SCAN+rVV10 misplaces the f levels of La, so the transitions from or to them are unreliable.", "The lowest plasmon is taken as the first energy at which ε₁ rises through zero with an ε₂ under 2, or under 5 if that zero is sharp. The strongest peak of energy loss can lie far higher. Over 8 eV ε₁ often grazes zero, so the plasmon can be many eV wide, and another zero could have counted. Its energy hasn't been tested against measurement."], "values": {"unscreened_plasma_energy_of_free_electrons_eV": 3.01, "least_unscreened_plasma_energy_over_polarisations_eV": 2.69, "polarisation_of_plasmon_and_onset": "across c", "lowest_plasmon_eV": 10.45, "interband_onset_eV": null, "reflectance_percent": {"450 nm": 30, "550 nm": 27, "633 nm": 22, "650 nm": 25}, "permittivity_at_633_nm": {"ε1": 1.8, "ε2": 4.2}, "dip_in_reflectance": {"wavelength_nm": 620, "reflectance_percent": 21}, "interband_ε2": {"0.5 eV": 47, "0.75 eV": 25, "1 eV": 21, "1.25 eV": 13, "1.5 eV": 9.8, "2 eV": 4.1, "3 eV": 9.6, "5 eV": 6.1}, "colour_CIELAB": {"L*": 58, "a*": -4, "b*": -7, "C*": 8}, "sunlight_absorbed_by_an_opaque_piece_percent": 55, "daylight_through_a_10_nm_film_percent": 56, "width_of_hyperbolic_range_eV": 0.0, "absorption_of_a_small_sphere_in_water_um2_per_um3": {"400 to 700 nm": 16, "700 to 1350 nm": 13}, "mean_interband_ε2_from_800_to_2500_nm": 21}, "structure": {"cell": {"a": 4.621, "c": 12.49}, "sites": [["Ba", "2c", 0, 0, 0.1837], ["La", "2d", "1/3", "2/3", 0.4054], ["Ir", "2d", "1/3", "2/3", 0.6631]], "relaxed_in": "r²SCAN+rVV10", "starting_structure": "a calculated one from the Alexandria database"}, "ground_state": {"method": "r²SCAN+rVV10", "program": "dft", "energy_above_hull_meV_per_atom": 60, "magnetic_order": "none"}, "notes_on_the_results": {"notes": ["The free electrons' plasma energy is 3.01 eV (3.2 across c and 2.7 along c). The plasmon is given for light polarised across c, where the crystal conducts best. That polarisation's ε₁ first rises through zero at 1.88 eV, but with an ε₂ of 4.5 that is too damped to count as a plasmon. With such a loss a zero counts only if its width is under a fifth of its energy, and this one's width is 0.45 eV. The lowest zero that is sharp, or has little loss, is the plasmon at 10.45 eV.", "Up to 8 eV, the mean ε₂ of the transitions between bands has local peaks of 13 at 3.4 eV and 4.1 at 7.3 eV. For light polarised across c, the ε₂ of the transitions between bands is already over 1 at 0.3 eV, the lowest energy that is looked at, so no onset is given. A clear window, in which it stays under 1 just above the plasmon, is looked for only where the plasmon lies under 5 eV.", "Between 0.5 and 5 eV, a small sphere of it in water absorbs with its most prominent peak at 1.80 eV, where its cross-section for each volume is 29 μm² per μm³ and ε is −1.3 + 5.7i for the polarisation that absorbs most. By 5 eV that cross-section has risen further, to 77. The sphere's plasmon needs ε₁ near −3.5 and a small ε₂.", "From 4.40 eV to 4.63 eV, ε₁ is negative for one polarisation and positive for another. But to count as hyperbolic it has to be larger in size than ε₂ in both, and no such range is 0.05 eV wide. Within that stretch it comes nearest at 4.52 eV, where ε is −2.2 + 8.1i across c and 0.37 + 5.8i along c."]}, "run_times": {"this_property": ["r²SCAN+rVV10 single point with independent-particle optics (6 atoms, 400 k-points, 144 bands, k·p interpolation between the k-points): 2.0 min on 4 vCPUs (AMD EPYC)."]}}